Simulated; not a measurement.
{"formula": "In4Se3", "space_group": "Pnnm", "property": "point defect", "of": {"defect": "O on Se's site", "site": ["Se", "4g", 0.3484, 0.0957, 0]}, "method": {"name": "r²SCAN+rVV10 supercell at one k-point, searched from several starting structures in PBEsol, corrected for its size, and set against HSE06's band edges", "program": "VASP 6.6.1, with our DFT code for the band edges and the permittivity, and pydefect 0.10.1 for the correction", "known_error": "This sort of defect wasn't checked systematically, but donors' levels deeper than 0.1 eV were 0.4 eV from measured ones on average, and anion vacancies' 0.6 eV; formation energies were 0.5 eV off for Schottky and Frenkel pairs, nearly all in halides, and a like calculation of neutral oxygen vacancies was 0.8 eV off."}, "notes": ["O₂ is taken as no richer than at 1000 K and 1 bar, and all else is at 0 K.", "An electron that might trap itself beside it wasn't sought. Only the nearest neighbours are listed, so longer bonds may be left out."], "caution": "Some of these results are doubtful; see the notes after them.", "values": {"host_band_gap_eV": 0.6, "stable_charges": [0], "transition_levels": [], "formation_energy_with_fermi_level_at_valence_band_top_eV": {"0": 0.89, "-2": 2.77}, "formation_energy_with_fermi_level_in_mid_gap_eV": 0.89, "growth_for_these_energies": {"favours_the_defect": "most", "chemical_potentials_from_elements_at_0_K_eV": {"O": -3.18, "Se": -1.31}, "in_equilibrium_with": ["the phases into which the crystal would decompose, in its place", "elemental In", "solid InSe from the Materials Project", "solid In₂O₃ from the Materials Project"]}}, "structure": {"cell": {"a": 12.369, "b": 15.302, "c": 4.099}, "sites": [["In", "4g", 0.0251, 0.1865, 0], ["In", "4g", 0.1048, 0.4253, 0], ["In", "4g", 0.1434, 0.0327, 0], ["In", "4g", 0.1607, 0.7099, 0], ["Se", "4g", 0.3432, 0.4241, 0], ["Se", "4g", 0.3484, 0.0957, 0], ["Se", "4g", 0.3609, 0.7704, 0]], "relaxed_in": "r²SCAN+rVV10", "starting_structure": "a calculated one from the Materials Project"}, "ground_state": {"method": "r²SCAN+rVV10", "program": "our DFT code", "energy_above_hull_meV_per_atom": 9, "magnetic_order": "none"}, "notes_on_the_results": {"notes": ["Charges from +2 to −2 were calculated, in a supercell of 84 atoms whose images lie 12.3 Å apart. There, at one mean-value k-point, away from Γ, VASP relaxed 20 defect structures with PBEsol, and then, with r²SCAN+rVV10, the best at each charge that the defect held. A relaxation stops, often at its first step in the second functional, once it is predicted to gain under 4 meV more in the first or 8 meV in the second, and that gain is counted. One that runs out of steps may have up to 50 meV left. The size correction (after Kumagai and Oba) uses a static permittivity of 22 to 31 by axis, from our DFT code's perturbation theory with r²SCAN. That functional gives this crystal a direct gap of only 0.44 eV, so the permittivity is a rough one, from a coarse k-mesh that avoids the points of high symmetry. Of three sites it is on the one that is lowest at a charge of 0, by 0.00 and 0.19 eV in PBEsol. Its other charges were started only there, and on another site its levels may differ.", "Aligned by the mean electrostatic potential, HSE06's valence-band top lies 0.11 eV below r²SCAN+rVV10's, and its conduction-band bottom 0.08 eV above r²SCAN+rVV10's, whose gap is 0.40 eV with the supercell's settings. Unless it is said below, a deep level stays put while those edges move, so its depth changes by that edge's shift.", "The defect is neutral at every Fermi level, with no level in the gap. No negative state was found to be stable in the gap (though the crossing (0/−2) lies only 0.34 eV inside the conduction band).", "At a charge of 0, it has 3 In at 2.16 to 2.19 Å, where Se had 3 In at 2.70 Å, and lies 0.7 Å off the site.", "At a charge of −2 it or the atoms near it can rearrange, but the best such structure that was found misses being stable by 0.69 eV where it comes nearest: it has 4 In at 2.13 to 2.79 Å, where Se had 3 In at 2.70 Å, and lies 0.8 Å off the site.", "These energies put the crystal 9 meV per atom above its competing phases of other formulas, which is within the functional's error, so it is taken as level with them, which narrows the chemical potentials' range or fixes them.", "With the Fermi level at the valence-band top, the formation energy is 3.83 eV at a charge of +2. By these runs that charge is never stable, and in a larger cell the defect may not keep it.", "The remaining notes are on the crystal's structure and ground state.", "In r²SCAN+rVV10, a gap as narrow as this crystal's is often half the real one, or less."]}, "run_times": {"this_property": ["Our DFT code, r²SCAN single point (28 atoms, 12 k-points): 23 s on 4 vCPUs (AMD EPYC).", "Our DFT code, r²SCAN single point (28 atoms, 60 k-points): 19 s on 16 vCPUs (AMD EPYC).", "Our DFT code, r²SCAN single point with band energies, 4 runs (28 atoms, 32 k-points): from 16 s (bands at 7 k-points) to 42 s (bands at 70 k-points) on 16 vCPUs (AMD EPYC), summing to 95 s.", "Our DFT code, r²SCAN single point with band energies (28 atoms, 24 k-points, bands at 4 k-points): 49 s on 4 vCPUs (Intel Xeon Platinum 8488C).", "Our DFT code, HSE06 single point with band energies (28 atoms, 12 k-points, bands at 3 k-points): 3.5 min on 32 vCPUs (Intel Xeon).", "Our DFT code, r²SCAN DFPT permittivity and Born charges with their ground state (28 atoms, 12 k-points): 12 min on 16 vCPUs (AMD EPYC).", "Our DFT code, r²SCAN DFPT Γ-point phonons with their ground state (28 atoms, 12 k-points): 4.1 min on one H100 GPU.", "pydefect, finite-size charge corrections, 17 runs: 2 to 3 s each on 4 vCPUs, summing to 39 s.", "Its runs, timed or not, include those on the perfect crystal, and any on an element, but not those behind its hull of competing phases."]}}